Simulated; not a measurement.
{"film": "amorphous InGaZnO₄ of low density (4.75 g/cm³)", "defect": "an oxygen vacancy", "method": "Plane-wave PAW DFT in VASP 6.6.1, with the potentials In_d, Ga_d_GW, Zn, O and H, at 450 eV, in a periodic amorphous cell of about 72 metal atoms, made self-consistent at the one k-point (¼, ¼, ¼). Each run begins with a rough one in PBEsol, which in a charged cell gives a BRMIX warning, as it starts from neutral atoms. Every run is a single point at a structure that r²SCAN relaxed in our DFT code, in a cell that a learned potential had quenched. A defect's structure is a minimum from a search about one site. It needn't be the lowest there, nor its charge the stable one. The cell has one defect for about 100 O, and a uniform background cancels any charge. Its O are matched to the perfect film's by the least movement, which also names any vacant site, and a distance from the defect is from the nearest of that site and its H. The O K edge is the absorption of X-rays by one O's 1s electron, in the dipole approximation, as the mean of three polarisations. The cell is made self-consistent, without spin, with a whole 1s electron or half of one taken from that O and from the cell, in the meta-GGA r²SCAN or LAK. With that density held, the empty levels are found at four special k-points. A line's energy is its level, plus the cost in total energy of the whole hole in the same functional, plus one constant for each method, which puts crystalline ZnO's highest peak at 537.6 eV, the median of seven published spectra, which span 1.1 eV. Lines are Gaussians, 1 eV wide at half height, and there are no vibrations or excitations of a second electron. Everything is for 528 to 548 eV. The edge is where the cross-section first reaches 0.25 Mb, the mean energy is weighted by it, and a peak is a maximum that stands out by 3% of the highest. An initial-state shift is the depth of r²SCAN's 1s level with no hole, less the mean in the perfect cell. For that, the levels of the half of the atoms that lie furthest from the defect are aligned with the perfect cell's. The O is the hydroxyl's, or at a vacancy the one within 4 Å whose level the vacancy changes most, up or down. It's compared with the O at the same site of the perfect film. A film's spectrum would be the mean over all its O. The initial-state shifts aren't corrected for the charged defect's periodic images or background. In, Ga and Zn count as bonded to O within 2.65, 2.35 and 2.5 Å, and to H within 2.45, 2.2 and 2.25, and H to O within 1.3.", "film's_making": "The film is modelled by 8 cubic, periodic and stoichiometric cells of 168 atoms, with no surface and no hydrogen of their own. A learned potential cooled each from a melt, at 10 K/ps from 1,900 to 700 K, in a swollen box that it then released, which left it less dense, with wider voids. r²SCAN relaxed the cells to zero pressure, though a cube keeps a shear stress of about 1 GPa, and aged them: it put a vacancy (neutral, and +2) or a proton at each O, or a hydride beside each metal atom, relaxed, undid that and relaxed again, and kept any form that was over 0.04 eV lower with no O–O or metal–metal bond. A wider search can still find lower ones. A sputtered or ALD film isn't made so, and its structure may differ.", "known_errors": "At three sites in r²SCAN with a whole hole, a 3×3×3 mesh in place of the four k-points changed the cross-section by 1% on average, and moved the edge and peaks by at most 0.1 eV, though a faint peak can come or go. No larger cell was tried, and no second code has repeated a spectrum.", "lab_check": "Six measured peaks of crystalline β-Ga₂O₃, In₂O₃ and Mg(OH)₂ were compared with our nearest ones. On the scale that we had fixed beforehand, from the highest peaks of ZnO and MgO, r²SCAN's with a whole hole were 1.0 eV off on average, or 30% of the peaks' spacing, which misses our bar of 15%. That matched different peaks of MgO, so after seeing the spectra we set the scale here on ZnO alone. On it the miss is 0.5 eV (15%) with a whole hole in either functional, which is no fresh test. Half a hole does as well on the oxides, but gives no separate first peak in the hydroxide. The heights weren't checked, and we found no measured spectrum of a film like these or of a defect.", "series": "O K edges: oxygen vacancies in amorphous InGaZnO₄ of low density (4.75 g/cm³)", "cell": {"name": "cell 7, site 130", "atoms_with_no_defect": "In24 Ga24 Zn24 O96", "side_Å": 13.74, "film's_density_g/cm³": 4.75}, "charge": "+2", "metals_about_the_vacant_site_in_the_perfect_film": "In2Ga", "atoms_within_4_Å_of_the_defect_or_described_below,_by_their_numbers_in_this_cell,_xyz_in_Å": "the vacant site: 0.00 0.00 0.00; Ga 39: -0.62 -1.07 1.62; O 87: -1.79 0.31 1.06; O 120: 1.18 -1.39 1.08; In 20: 0.08 -0.56 -2.34; O 112: 0.60 1.39 -2.14; Zn 61: 2.05 0.14 1.90; Ga 45: -1.18 1.96 1.65; In 18: 1.19 2.52 -0.53; O 129: 2.58 1.34 0.52; O 140: 0.41 1.62 2.55; O 107: -1.76 -1.49 -2.24; O 158: -0.75 3.15 0.30; O 85: -1.43 -2.66 1.40; O 139: 1.01 -2.42 -2.17; O 119: -0.45 -1.03 3.45; Ga 34: -3.70 0.24 0.63; Ga 37: 1.88 -3.12 1.40", "about_this_form": ["The film doesn't go back once this defect is undone, so its changes include a lasting rearrangement."], "O": "atom 120", "is": "the most changed O within 4 Å", "neighbours_(and_how_many_O_each_metal_has)": "Ga at 1.89 Å (4 O), Ga at 1.91 Å (4 O), Zn at 1.95 Å (4 O)", "from_the_defect_Å": 2.12, "in_the_perfect_film": "Ga at 1.77 Å (4 O), Zn at 1.94 Å (4 O), Zn at 1.96 Å (3 O)", "moved_from_there_Å": 1.67, "initial-state_shift_in_r²SCAN_eV": 0.49, "of_which_the_change_from_the_perfect_film_eV": 1.33, "absorption_in_the_perfect_film": {"cross-section_in_Mb_at_every_0.5_eV_from_528_eV": {"r²SCAN, whole hole": "0.00 0.00 0.00 0.00 0.01 0.04 0.09 0.18 0.30 0.42 0.58 0.78 0.86 0.81 0.75 0.69 0.75 0.92 0.98 0.86 0.75 0.75 0.79 0.73 0.63 0.60 0.57 0.44 0.33 0.30 0.29 0.29 0.28 0.27 0.29 0.34 0.35 0.34 0.34 0.34 0.38", "r²SCAN, half a hole": "0.00 0.00 0.00 0.01 0.02 0.05 0.10 0.16 0.23 0.33 0.46 0.66 0.82 0.84 0.74 0.65 0.73 0.90 1.03 1.00 0.94 1.00 1.03 0.97 0.92 0.90 0.79 0.61 0.48 0.42 0.40 0.37 0.33 0.33 0.37 0.39 0.39 0.38 0.36 0.39 0.43", "LAK, whole hole": "0.00 0.00 0.00 0.00 0.02 0.05 0.13 0.23 0.34 0.48 0.64 0.77 0.77 0.75 0.72 0.70 0.80 0.92 0.91 0.80 0.73 0.73 0.71 0.62 0.57 0.59 0.55 0.40 0.32 0.31 0.30 0.29 0.27 0.28 0.31 0.34 0.33 0.32 0.33 0.35 0.40"}, "peaks_in_eV_(and_Mb)": {"r²SCAN, whole hole": "533.9 (0.86), 536.9 (0.99), 539.0 (0.79)", "r²SCAN, half a hole": "534.3 (0.85), 537.1 (1.04), 538.8 (1.03)", "LAK, whole hole": "533.7 (0.78), 536.7 (0.94)"}, "edge_eV": {"r²SCAN, whole hole": 531.79, "r²SCAN, half a hole": 532.13, "LAK, whole hole": 531.6}, "mean_energy_eV": {"r²SCAN, whole hole": 538.49, "r²SCAN, half a hole": 538.94, "LAK, whole hole": 538.41}}, "absorption_with_the_defect": {"cross-section_in_Mb_at_every_0.5_eV_from_528_eV": {"r²SCAN, whole hole": "0.00 0.00 0.00 0.00 0.00 0.00 0.02 0.08 0.22 0.51 0.88 1.08 1.01 0.91 0.89 0.78 0.79 0.91 0.95 0.88 0.75 0.61 0.48 0.41 0.39 0.42 0.45 0.45 0.44 0.44 0.45 0.44 0.40 0.37 0.35 0.31 0.31 0.34 0.36 0.39 0.41", "r²SCAN, half a hole": "0.00 0.00 0.00 0.00 0.00 0.01 0.04 0.10 0.20 0.34 0.55 0.79 0.91 1.08 1.15 1.00 0.92 0.99 1.11 1.12 1.00 0.82 0.66 0.57 0.56 0.60 0.60 0.56 0.54 0.56 0.56 0.53 0.49 0.45 0.38 0.35 0.37 0.40 0.42 0.45 0.46", "LAK, whole hole": "0.00 0.00 0.00 0.00 0.00 0.01 0.03 0.11 0.31 0.63 0.93 1.00 0.90 0.86 0.87 0.80 0.82 0.89 0.87 0.80 0.70 0.59 0.47 0.38 0.38 0.40 0.43 0.44 0.43 0.43 0.43 0.42 0.39 0.38 0.35 0.31 0.31 0.34 0.35 0.37 0.39"}, "peaks_in_eV_(and_Mb)": {"r²SCAN, whole hole": "533.6 (1.09), 536.9 (0.96), 541.3 (0.45)", "r²SCAN, half a hole": "534.9 (1.16), 537.3 (1.14), 540.7 (0.60)", "LAK, whole hole": "533.4 (1.01), 536.6 (0.89), 541.4 (0.44)"}, "edge_eV": {"r²SCAN, whole hole": 532.07, "r²SCAN, half a hole": 532.2, "LAK, whole hole": 531.89}, "mean_energy_eV": {"r²SCAN, whole hole": 538.45, "r²SCAN, half a hole": 538.84, "LAK, whole hole": 538.38}}, "change_from_the_perfect_film_eV": {"edge": {"r²SCAN, whole hole": 0.28, "r²SCAN, half a hole": 0.07, "LAK, whole hole": 0.29}, "mean energy": {"r²SCAN, whole hole": -0.05, "r²SCAN, half a hole": -0.1, "LAK, whole hole": -0.03}}, "run_times": ["r²SCAN ground state, with core levels and field gradients, in VASP, 2 runs (167 to 168 atoms): 715 to 931 s each on 16 vCPUs (AMD EPYC).", "r²SCAN single point with a core hole, and its absorption at that density, in VASP, 2 runs (167 to 168 atoms): 2,715 to 3,639 s each on 16 vCPUs (AMD EPYC).", "r²SCAN single point with half a core hole, and its absorption at that density, in VASP, 2 runs (167 to 168 atoms): 2,192 to 3,167 s each on 16 vCPUs (AMD EPYC, Intel Xeon).", "LAK single point with a core hole, and its absorption at that density, in VASP, 2 runs (167 to 168 atoms): 2,346 to 2,579 s each on 16 vCPUs (Intel Xeon).", "LAK ground state, with core levels and field gradients, in VASP, 2 runs (167 to 168 atoms): 1,059 to 1,372 s each on 16 vCPUs (AMD EPYC, Intel Xeon)."]}